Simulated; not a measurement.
{"title": "HBr replacing OH on (*Si)₂(*SiH)Si(OH), on Si(100)-(2×1), with one OH and one H on each dimer, and every OH on the same side of the row", "sort": "exchange of an end group", "process": "chemical etching, by neutral molecules or atoms in a vacuum, with no ions, light or solvent", "equation": "(*Si)₂(*SiH)Si(OH) + HBr(g) → (*Si)₂(*SiH)SiBr + H₂O(g)", "notation": "A star marks an atom that is bound to the rest of the solid, a dot a dangling bond, and (g) one molecule or atom in the gas.", "surface": "Si(100)-(2×1), with one OH and one H on each dimer, and every OH on the same side of the row.", "molecules": ["HBr, hydrogen bromide"], "series": [{"series": "A molecule breaks one of a surface atom's bonds (the proton's relay: none; the surface: Si(100)-(2×1), with one OH and one H on each dimer, and every OH on the same side of the row; the site: 1; the bond: to OH; the atom's end groups: (OH); the atom's bonds to the solid: 3)", "what_changes": "the etchant", "here": "HBr"}, {"series": "A molecule breaks one of a surface atom's bonds (the etchant: HBr; the proton's relay: none; the atom's end groups: (OH); the atom's bonds to the solid: 3; the kind of bond: an end group's)", "what_changes": "the surface and its site", "here": "Si(100)-(2×1), with one OH and one H on each dimer, and every OH on the same side of the row; site 1; (*Si)₂(*SiH)Si(OH); bond to OH"}], "method": {"slab": "The slab was cut from the bulk crystal, with 7 atomic layers and an H-capped back. The lowest 2 layers and their H are held. The best arrangements from annealing with the learned potential PET-MAD-S were at most 0.01 eV lower in DFT. For this record DFT relaxed all but the 32 held atoms of the slab's 84 (Si₅₆H₂₄O₄), in a periodic cell of 10.87 by 10.87 Å at 90° (1.18 nm²) that is 27.5 Å high.", "dft": "Plane-wave PAW DFT, with a cutoff of 540 eV (around which the plane waves fade out), a 2×2 mesh of k-points shifted from Γ by 0.5 and 0.5 of a step, Gaussian smearing of 0.01 eV and a dipole correction. Each gas is one molecule in a box, at the same cutoff. Structures were converged on r²SCAN+rVV10's own forces, to 0.03 eV/Å unless a doubt says otherwise, by our optimiser, in which a learned potential only chooses the next point. Each energy is then a single point with a search for lower electronic states, magnetic ones included. The values in HSE06-D3(BJ), rev-vdW-DF2, RPBE and ωB97M-V are such single points on r²SCAN+rVV10's structures, and not those methods' own minima or saddles. RPBE has no dispersion term, so can put a state that dispersion binds, as it does a large adsorbed molecule, far too high.", "search": "Paths were searched with the potential PET-MAD (PET-MAD-S 1.6, learned from r²SCAN without spin), with D3(BJ) added. From 1 choice of reacting atoms it relaxed 161 poses with the bonds half made, tried to climb from 12 of them to saddles, and drove the bonds from 16 other starts, and found 24 paths, repeats included. 3 of the lowest paths were then tried in DFT. The record gives one that runs downhill from the gas if there is one, and otherwise the lowest, preferring those without side reactions. Each saddle has a negative curvature in DFT, and was followed down on both sides. A lower path, or another reaction altogether, may exist. Any barrier between the gas and the path's start wasn't searched for in DFT. Beside those counts, a second search from 28 new starts, with another learned potential, offered DFT one further path. The lowest product was also sought by a second search, from new starts. Adsorbed forms were then sought again, by 114 relaxations on PET-MAD, this time also keeping those in which a proton passes to a base. DFT relaxed none of the new forms.", "clusters": "A value “on a cluster” is the slab's in ωB97M-V, plus the named method's less ωB97M-V's on H11BrOSi4, which is cut from each structure around the reacting atoms, with H on its 8 cut bonds. A gas is its own cluster. Those runs are the DFT code's, all-electron and scalar-relativistic, with the functionals in x2c-TZVPPall with added diffuse functions, and with no counterpoise correction. CCSD(T) is on restricted Hartree–Fock orbitals, with a frozen core and frozen natural orbitals, in x2c-TZVPPall, and MP2 adds the step to x2c-QZVPPall with diffuse functions, without extrapolating. Whatever the cluster leaves out, such as most of a molecule's binding by dispersion, stays the hybrid's. As a test of the cut, the change from r²SCAN+rVV10 to ωB97M-V in the reaction energy differs by 0.01 eV between cluster and slab, or 2% of that value.", "zero_point_terms": "They are harmonic, from the vibrations of 9 atoms at and around the reacting bonds, with all the others held.", "warnings": "The optimiser's points go through the program's interface for dynamics, which can warn of a trajectory's energy whenever the search jumps to an unrelated structure. A real change of electronic state at a given structure shows against its single point, and is then listed as a doubt."}, "known_errors": ["Where 17 saddles from the same search were set against experiments, mostly for small molecules on silicon and metals, r²SCAN+rVV10's energy from the gas was off by 0.38 eV on average (70% of their mean size), and too low in 16. Against seven measured activation energies of eliminations from silanes, halodisilanes and germanes in the gas, r²SCAN+rVV10 with zero-point terms was off by 0.18 eV on average (8%), and missed our mark on the changes between like reactions (0.28 eV off, or about 100% of their mean size). On those molecules ωB97M-V (7%) and CCSD(T) (5%) met our marks. The highest step of one atom's removal didn't predict the measured activation energies of eight whole etches of Si and SiO₂, and missed our mark. Three of those, all by halogens or their atoms, had a stage for which no path to a stable product was found, and the other five were off by 0.8 eV on average (about 80%).", "In a random 44 steps with a whole barrier, a harder search from another seed moved that by a mean 0.04 eV (3%), and lowered no highest saddle by over 0.05 eV, but in two it found only a barrier 0.3 or 0.5 eV (5 or 48%) higher. Of eight with a partial or stray path, it lowered one by 1.05 eV (75% of those barriers' mean). Of 11 with no barrier, it gave a saddle in one. ", "Energies are electronic ones, extrapolated to no smearing, with no zero-point, thermal or entropy terms and no spin–orbit coupling. They hold for this slab and coverage, and the slab's size wasn't varied for this case.", "A lower adsorbed form may still lie nearby. "], "doubts": ["Some of these results are doubtful; see the notes after them."], "reacting_bonds": {"mechanism_searched": "The reacting Si atom gains Br, and the O atom from which it parts gains H.", "site_and_mechanism": "directly", "bonds_to_form": ["Si49–Br85", "O73–H86"], "bonds_to_break": ["Br85–H86", "Si49–O73"]}, "outcome": "One saddle was found on the path.", "values": [{"quantity": "barrier, for a later part of the step", "definition": "The energy of the saddle less that of the path's start. Each method takes its own largest such value, among the sound states that it calculated, so in RPBE it's from the adsorbed complex to the saddle.", "eV": {"r²SCAN+rVV10": 0.49, "CCSD(T) on a cluster": 0.49, "HSE06-D3(BJ)": 0.47, "rev-vdW-DF2": 0.43, "RPBE": 0.67, "ωB97M-V": 0.46}, "agreement": "The slab's 4 methods with dispersion span 0.06 eV, or 12% of r²SCAN+rVV10's value.", "zero_point_term_to_add_eV": {"r²SCAN+rVV10": 0.07}}, {"quantity": "saddle's energy from the gas, for a later part of the step", "definition": "The energy of the saddle less that of the reactants apart. It's negative where the saddle lies below the gas's level.", "eV": {"r²SCAN+rVV10": -0.03, "CCSD(T) on a cluster": 0.13, "HSE06-D3(BJ)": -0.1, "rev-vdW-DF2": -0.07, "RPBE": 0.59, "ωB97M-V": 0.02}, "agreement": "The slab's 4 methods with dispersion lie on both sides of zero, and span 0.12 eV. CCSD(T) on a cluster has the opposite sign to r²SCAN+rVV10.", "zero_point_term_to_add_eV": {"r²SCAN+rVV10": 0.16}}, {"quantity": "reverse barrier, for a part of the step", "definition": "The energy of the saddle less that of the path's end.", "eV": {"r²SCAN+rVV10": 0.64, "CCSD(T) on a cluster": 0.78, "HSE06-D3(BJ)": 0.67, "rev-vdW-DF2": 0.57, "RPBE": 0.81, "ωB97M-V": 0.7}, "agreement": "The slab's 4 methods with dispersion span 0.13 eV, or 20% of r²SCAN+rVV10's value.", "zero_point_term_to_add_eV": {"r²SCAN+rVV10": 0.01}}, {"quantity": "largest rise", "definition": "Each method's own largest rise from one state to a later one, between the reactants and the products, among the states that it calculated. In r²SCAN+rVV10 it's from the path's start to the saddle.", "eV": {"r²SCAN+rVV10": 0.49, "CCSD(T) on a cluster": 0.49, "HSE06-D3(BJ)": 0.47, "rev-vdW-DF2": 0.43, "RPBE": 0.67, "ωB97M-V": 0.46}, "agreement": "The slab's 4 methods with dispersion span 0.06 eV, or 12% of r²SCAN+rVV10's value.", "zero_point_term_to_add_eV": {"r²SCAN+rVV10": 0.07}}, {"quantity": "adsorption energy", "definition": "The energy of the path's start less that of the reactants apart. It's negative where the gas binds, and includes a proton's move to a base. Only places near the reacting sites were searched.", "eV": {"r²SCAN+rVV10": -0.53, "CCSD(T) on a cluster": -0.37, "HSE06-D3(BJ)": -0.57, "rev-vdW-DF2": -0.5, "RPBE": 0.12, "ωB97M-V": -0.44}, "agreement": "The slab's 4 methods with dispersion agree on the sign, and span 0.13 eV, or 25% of r²SCAN+rVV10's value. RPBE, without dispersion, has the opposite sign to r²SCAN+rVV10.", "zero_point_term_to_add_eV": {"r²SCAN+rVV10": 0.09}}, {"quantity": "reaction energy", "definition": "The energy of the products apart less that of the reactants apart. It's negative where the step releases energy. The surface after was relaxed from this path's end, and may not be in its lowest form.", "eV": {"r²SCAN+rVV10": -0.28, "CCSD(T) on a cluster": -0.29, "HSE06-D3(BJ)": -0.43, "rev-vdW-DF2": -0.3, "RPBE": -0.24, "ωB97M-V": -0.29}, "agreement": "The slab's 4 methods with dispersion agree on the sign, and span 0.15 eV, or 54% of r²SCAN+rVV10's value. RPBE, without dispersion, has the same sign as r²SCAN+rVV10.", "zero_point_term_to_add_eV": {"r²SCAN+rVV10": 0.06}}, {"quantity": "reaction energy before anything leaves", "definition": "The energy of the path's end less that of the reactants apart.", "eV": {"r²SCAN+rVV10": -0.67, "CCSD(T) on a cluster": -0.66, "HSE06-D3(BJ)": -0.77, "rev-vdW-DF2": -0.63, "RPBE": -0.23, "ωB97M-V": -0.68}, "agreement": "The slab's 4 methods with dispersion agree on the sign, and span 0.14 eV, or 21% of r²SCAN+rVV10's value. RPBE, without dispersion, has the same sign as r²SCAN+rVV10.", "zero_point_term_to_add_eV": {"r²SCAN+rVV10": 0.15}}, {"quantity": "desorption energy of what leaves", "definition": "The energy of the products apart less that of the path's end. It includes the surface's relaxation afterwards, and no barrier to it was searched for.", "eV": {"r²SCAN+rVV10": 0.39, "CCSD(T) on a cluster": 0.37, "HSE06-D3(BJ)": 0.34, "rev-vdW-DF2": 0.34, "RPBE": -0.02, "ωB97M-V": 0.39}, "agreement": "The slab's 4 methods with dispersion agree on the sign, and span 0.05 eV, or 13% of r²SCAN+rVV10's value.", "zero_point_term_to_add_eV": {"r²SCAN+rVV10": -0.09}}], "rate_constants": {"about": "log₁₀ of rates in s⁻¹ over one saddle at one site, by harmonic transition-state theory. Each takes its method's energies, and r²SCAN+rVV10's quantum vibrations of the atoms that the zero-point terms cover, with those under 50 cm⁻¹ raised to that. The spread is that of the methods with dispersion. It isn't the whole error, since tunnelling, other paths, anharmonic motion and the other atoms' entropy are left out. None is given where a barrier is too low for the theory, or from a molecule that the method binds by under 3kT. They haven't been checked against measurements, and aren't rates of growth or etching.", "tables": [{"of": "From the gas over the saddle. It's for a free site and an ideal gas at 1 Torr, and holds while adsorbed molecules mostly desorb again. None is given where they would mostly fill the site. That saddle is only a later part's, and an earlier one may lie higher.", "rates": [{"celsius": 25, "log10_per_second": {"r²SCAN+rVV10": -0.1, "CCSD(T) on a cluster": -2.8, "HSE06-D3(BJ)": 1.0, "rev-vdW-DF2": 0.4, "RPBE": -10.6, "ωB97M-V": -1.0}, "spread_in_decades": 3.8}, {"celsius": 250, "log10_per_second": {"r²SCAN+rVV10": 0.6, "CCSD(T) on a cluster": -0.9, "HSE06-D3(BJ)": 1.3, "rev-vdW-DF2": 0.9, "RPBE": -5.4, "ωB97M-V": 0.1}, "spread_in_decades": 2.2}, {"celsius": 600, "log10_per_second": {"r²SCAN+rVV10": 1.1, "CCSD(T) on a cluster": 0.2, "HSE06-D3(BJ)": 1.5, "rev-vdW-DF2": 1.3, "RPBE": -2.5, "ωB97M-V": 0.8}, "spread_in_decades": 1.3}]}, {"of": "From the path's start over the saddle. The molecule can desorb instead, so this doesn't rank gases by how readily they react. That saddle is only a later part's, and an earlier one may lie higher.", "rates": [{"celsius": 25, "log10_per_second": {"r²SCAN+rVV10": 2.8, "CCSD(T) on a cluster": 2.9, "HSE06-D3(BJ)": 3.3, "rev-vdW-DF2": 3.9, "RPBE": null, "ωB97M-V": 3.4}, "spread_in_decades": 1.1}, {"celsius": 250, "log10_per_second": {"r²SCAN+rVV10": 7.1, "CCSD(T) on a cluster": 7.1, "HSE06-D3(BJ)": 7.3, "rev-vdW-DF2": 7.6, "RPBE": null, "ωB97M-V": 7.4}, "spread_in_decades": 0.5}, {"celsius": 600, "log10_per_second": {"r²SCAN+rVV10": 9.3, "CCSD(T) on a cluster": 9.3, "HSE06-D3(BJ)": 9.4, "rev-vdW-DF2": 9.7, "RPBE": null, "ωB97M-V": 9.5}, "spread_in_decades": 0.4}]}, {"of": "Backwards from the path's end over the saddle. The molecule can desorb instead, so this doesn't rank gases by how readily they react. That saddle is only a later part's, and an earlier one may lie higher.", "rates": [{"celsius": 25, "log10_per_second": {"r²SCAN+rVV10": 0.8, "CCSD(T) on a cluster": -1.7, "HSE06-D3(BJ)": 0.3, "rev-vdW-DF2": 2.0, "RPBE": null, "ωB97M-V": -0.3}, "spread_in_decades": 3.7}, {"celsius": 250, "log10_per_second": {"r²SCAN+rVV10": 5.2, "CCSD(T) on a cluster": 3.8, "HSE06-D3(BJ)": 4.9, "rev-vdW-DF2": 5.9, "RPBE": null, "ωB97M-V": 4.6}, "spread_in_decades": 2.1}, {"celsius": 600, "log10_per_second": {"r²SCAN+rVV10": 7.6, "CCSD(T) on a cluster": 6.7, "HSE06-D3(BJ)": 7.4, "rev-vdW-DF2": 8.0, "RPBE": null, "ωB97M-V": 7.2}, "spread_in_decades": 1.3}]}]}, "notes": ["In the adsorbed complex a proton is already shared or has passed to a base, and no other bond has changed.", "A separate search over sites and conformers found no product of this equation alone that lies more than 0.05 eV below this path's."], "states": {"about": "All of these are r²SCAN+rVV10's, unless a key names another method. An atom's number is its place in the cell, and a bonded neighbour is any atom within about 1.3 times the sum of the covalent radii, which at a saddle can be a mere contact. Energies count from the surface before the step, with any arriving gas far away. An imaginary wavenumber is from DFT's curvature along a direction that the optimiser's model gave, so its size is a lower limit. Stiff vibrations are the harmonic ones above 1300 cm⁻¹, of the atoms around the reacting bonds alone. Bader's charges are left out where their basins were doubtful, and on a slab with covalent bonds between like atoms, where their signs can mislead. Löwdin's are on another scale, and are too positive by the electrons that their orbitals miss, as their mean shows. A slab's gap and edges are those of the whole thin slab at its k-points, surface states and underside included, so they aren't the material's own. Those points omit Γ, so they can overstate even the slab's gap, and serve only to compare states. Where a molecule has no bound empty level, its LUMO is a state of its box. The dipole is the whole cell's, and is positive where its positive end is on top.", "in_order": [{"state": "the surface before the step", "is": "a minimum", "lengths_Å": {"Si49–O73": 1.67}, "stiff_vibrations_per_cm": [2147, 3814], "bonded_neighbours_Å": {"Si49": "O73 1.67, Si48 2.35, Si41 2.36, Si52 2.42", "O73": "H74 0.96, Si49 1.67"}, "loewdin_charges_e": {"Si49": 0.62, "O73": -0.75, "mean of all atoms": 0.04}, "gap_eV": {"r²SCAN+rVV10": 1.54, "HSE06-D3(BJ)": 1.99}, "band_edges_from_the_vacuum_eV": {"r²SCAN+rVV10": {"highest_filled": -4.92, "lowest_empty": -3.38}, "HSE06-D3(BJ)": {"highest_filled": -5.22, "lowest_empty": -3.23}}, "dipole_e_Å": 0.22}, {"state": "the arriving gas", "is": "a molecule of HBr", "lengths_Å": {"Br85–H86": 1.42}, "stiff_vibrations_per_cm": [2637], "bonded_neighbours_Å": {"Br85": "H86 1.42", "H86": "Br85 1.42"}, "loewdin_charges_e": {"Br85": -0.14, "H86": 0.22, "mean of all atoms": 0.04}, "homo_lumo_gap_eV": {"r²SCAN+rVV10": 6.8, "HSE06-D3(BJ)": 7.31}}, {"state": "the adsorbed complex", "is": "a minimum off the path, the lowest that was found before the step's heavy atoms react, which may lie at another site", "energy_eV": -0.51, "lengths_Å": {"Br85–H86": 1.53, "H86–O73": 1.45, "Br85–H84": 2.37}, "stiff_vibrations_per_cm": [1428, 2168, 3661], "bonded_neighbours_Å": {"O73": "H74 0.97, Si49 1.71", "H84": "O83 0.97", "Br85": "H86 1.53", "H86": "Br85 1.53"}, "loewdin_charges_e": {"O73": -0.68, "H84": 0.39, "Br85": -0.28, "H86": 0.23, "mean of all atoms": 0.04}, "gap_eV": {"r²SCAN+rVV10": 1.56, "HSE06-D3(BJ)": 2.0}, "dipole_e_Å": -0.08}, {"state": "the path's start", "is": "a minimum", "energy_eV": -0.53, "lengths_Å": {"Si49–Br85": 3.84, "O73–H86": 1.12, "Br85–H86": 1.79, "Si49–O73": 1.77}, "stiff_vibrations_per_cm": [1318, 1531, 2163, 3484], "bonded_neighbours_Å": {"Si49": "O73 1.77, Si41 2.34, Si48 2.36, Si52 2.40", "O73": "H74 0.98, H86 1.12, Si49 1.77", "Br85": "H86 1.79", "H86": "O73 1.12, Br85 1.79"}, "loewdin_charges_e": {"Si49": 0.51, "O73": -0.61, "Br85": -0.47, "H86": 0.31, "mean of all atoms": 0.04}, "gap_eV": {"r²SCAN+rVV10": 1.55, "HSE06-D3(BJ)": 1.99}, "dipole_e_Å": -0.09}, {"state": "the saddle", "is": "a saddle", "energy_eV": -0.03, "lengths_Å": {"Si49–Br85": 2.72, "O73–H86": 0.98, "Br85–H86": 2.22, "Si49–O73": 2.0}, "angles_deg": {"H86–Br85–Si49": 58, "O73–Si49–Br85": 74, "Br85–H86–O73": 125, "Si49–O73–H86": 104}, "imaginary_wavenumber_per_cm": 87, "stiff_vibrations_per_cm": [1628, 2157, 3031, 3447], "bonded_neighbours_Å": {"Si49": "O73 2.00, Si41 2.37, Si48 2.39, Si52 2.44, Br85 2.72", "O73": "H86 0.98, H74 1.00, Si49 2.00", "Br85": "Si49 2.72", "H86": "O73 0.98"}, "loewdin_charges_e": {"Si49": 0.44, "O73": -0.61, "Br85": -0.42, "H86": 0.41, "mean of all atoms": 0.04}, "gap_eV": {"r²SCAN+rVV10": 1.56, "HSE06-D3(BJ)": 2.0}, "dipole_e_Å": 0.18}, {"state": "the path's end", "is": "a minimum", "energy_eV": -0.67, "lengths_Å": {"Si49–Br85": 2.3, "O73–H86": 0.96, "Br85–H86": 2.61, "Si49–O73": 3.61}, "stiff_vibrations_per_cm": [1650, 2179, 3675, 3818], "bonded_neighbours_Å": {"Si49": "Br85 2.30, Si48 2.35, Si41 2.36, Si52 2.41", "O73": "H86 0.96, H74 0.97", "Br85": "Si49 2.30", "H86": "O73 0.96"}, "loewdin_charges_e": {"Si49": 0.28, "O73": -0.73, "Br85": -0.22, "H86": 0.4, "mean of all atoms": 0.04}, "gap_eV": {"r²SCAN+rVV10": 1.57, "HSE06-D3(BJ)": 2.01}, "dipole_e_Å": 0.03}, {"state": "the surface after the step", "is": "a minimum", "lengths_Å": {"Si49–Br85": 2.27}, "stiff_vibrations_per_cm": [2165], "bonded_neighbours_Å": {"Si49": "Br85 2.27, Si48 2.35, Si41 2.36, Si52 2.41", "Br85": "Si49 2.27"}, "loewdin_charges_e": {"Si49": 0.28, "Br85": -0.21, "mean of all atoms": 0.04}, "gap_eV": {"r²SCAN+rVV10": 1.56, "HSE06-D3(BJ)": 2.0}, "band_edges_from_the_vacuum_eV": {"r²SCAN+rVV10": {"highest_filled": -5.25, "lowest_empty": -3.69}, "HSE06-D3(BJ)": {"highest_filled": -5.55, "lowest_empty": -3.54}}, "dipole_e_Å": 0.01}, {"state": "the leaving gas", "is": "a molecule of H₂O", "lengths_Å": {"O73–H86": 0.96}, "stiff_vibrations_per_cm": [1642, 3811, 3913], "bonded_neighbours_Å": {"O73": "H86 0.96, H74 0.96", "H86": "O73 0.96"}, "loewdin_charges_e": {"O73": -0.73, "H86": 0.43, "mean of all atoms": 0.04}, "homo_lumo_gap_eV": {"r²SCAN+rVV10": 7.22, "HSE06-D3(BJ)": 7.97}}]}, "structures": {"about": "Positions in Å of the reacting groups and the atoms that hold them, with the vacuum along +z. The minima and saddles are r²SCAN+rVV10's. The slab is periodic in its plane, so two bonded atoms may be printed a cell apart.", "the path's start": "Si41 4.18 6.71 13.57; Si48 1.40 4.01 13.83; Si49 3.32 4.93 14.82; Si52 4.98 3.20 14.92; O73 3.09 5.58 16.46; H74 3.61 6.39 16.65; Br85 0.26 5.50 17.08; H86 2.02 5.62 16.79", "the saddle": "Si41 4.14 6.72 13.69; Si48 1.47 4.00 13.75; Si49 3.25 4.98 15.02; Si52 4.93 3.21 14.96; O73 4.01 5.59 16.77; H74 4.52 6.46 16.72; Br85 1.12 5.61 16.60; H86 3.22 5.75 17.32", "the path's end": "Si41 4.16 6.75 13.78; Si48 1.42 3.98 13.67; Si49 3.21 4.89 14.88; Si52 4.93 3.21 14.97; O73 5.68 5.49 17.44; H74 5.61 6.46 17.45; Br85 2.33 5.36 16.96; H86 4.82 5.19 17.75"}, "notes_on_the_results": {"doubts": ["At the path's start Br85–H86 parted already. No saddle was located for that, and one may lie higher."]}, "run_times": ["search for the step's paths with the learned potential PET-MAD and D3(BJ) (86 atoms): 1,320 s on 16 vCPUs (Intel Xeon).", "starts for a second search with the learned potential PET-MAD and D3(BJ) (86 atoms): 164 s on 8 vCPUs (Intel Xeon).", "searches for saddles and their ends with a learned potential, and not DFT (86 atoms): 40 s on one shared H100.", "single points on a second search's paths with the learned potential PET-MAD and D3(BJ) (86 atoms): 72 s on 4 vCPUs (AMD EPYC).", "r²SCAN+rVV10 relaxation, with the learned potential PET-MAD choosing the steps, 9 runs (83 to 86 atoms): 37 to 103 s each on 16 vCPUs (AMD EPYC, Intel Xeon).", "r²SCAN+rVV10 single point, with a search for lower electronic states, 12 runs (83 to 86 atoms): 56 to 196 s each on 16 vCPUs (AMD EPYC, Intel Xeon).", "r²SCAN+rVV10 relaxation of a molecule in the DFT code, with the learned potential PET-MAD choosing the steps, 2 runs (2 to 3 atoms): 13 to 19 s each on 8 vCPUs (AMD EPYC).", "r²SCAN+rVV10 single point of a molecule in the DFT code, with a search for lower electronic states, 2 runs (2 to 3 atoms): 15 to 16 s each on 8 vCPUs (AMD EPYC).", "r²SCAN+rVV10 search for saddles and their ends in the DFT code, with the learned potential PET-MAD choosing the steps (86 atoms): 461 s on 16 vCPUs (AMD EPYC).", "search for the lowest product with the learned potential PET-MAD and D3(BJ) (86 atoms): 341 s on 16 vCPUs (AMD EPYC).", "first guesses at the step's saddles with the learned potential PET-MAD and D3(BJ) (86 atoms): 207 s on 16 vCPUs (AMD EPYC).", "relaxations with a learned potential, and not DFT (83 atoms): 18 s on one shared H100.", "checks of the proposed structures with the learned potential PET-MAD and D3(BJ) (86 atoms): 20 s on 8 vCPUs (AMD EPYC).", "rev-vdW-DF2 single point of a molecule in the DFT code, with a search for lower electronic states, 2 runs (2 to 3 atoms): 9 to 11 s each on 8 vCPUs (AMD EPYC).", "RPBE single point of a molecule in the DFT code, with a search for lower electronic states, 2 runs (2 to 3 atoms): 6 to 9 s each on 8 vCPUs (AMD EPYC, Intel Xeon).", "HSE06-D3(BJ) single point of a molecule in the DFT code, with a search for lower electronic states, 2 runs (2 to 3 atoms): 11 to 13 s each on 8 vCPUs (AMD EPYC).", "ωB97M-V single point of a molecule in the DFT code, with a search for lower electronic states, 2 runs (2 to 3 atoms): 30 to 33 s each on 8 vCPUs (AMD EPYC).", "rev-vdW-DF2 single point, with a search for lower electronic states, 2 runs (84 to 86 atoms): 97 to 100 s each on 16 vCPUs (Intel Xeon).", "RPBE single point, with a search for lower electronic states, 2 runs (84 to 86 atoms): 55 to 83 s each on 16 vCPUs (AMD EPYC, Intel Xeon).", "HSE06-D3(BJ) single point, with a search for lower electronic states, 2 runs (84 to 86 atoms): 17 to 20 s each on one H200.", "ωB97M-V single point, with a search for lower electronic states, 2 runs (84 to 86 atoms): 35 to 43 s each on one H200.", "rev-vdW-DF2 single points on 4 structures in the DFT code, with a search for lower electronic states (86 atoms): 216 s on 16 vCPUs (AMD EPYC).", "RPBE single points on 4 structures in the DFT code, with a search for lower electronic states (86 atoms): 216 s on 16 vCPUs (AMD EPYC).", "HSE06-D3(BJ) single points on 4 structures in the DFT code, with a search for lower electronic states (86 atoms): 63 s on one H200.", "ωB97M-V single points on 4 structures in the DFT code, with a search for lower electronic states (86 atoms): 152 s on one H200.", "r²SCAN+rVV10 force constants by finite differences in the DFT code, 6 runs (83 to 86 atoms): 220 to 564 s each on 16 vCPUs (AMD EPYC, Intel Xeon).", "r²SCAN+rVV10 force constants by finite differences in the DFT code, 2 runs (2 to 3 atoms): 20 to 34 s each on 8 vCPUs (AMD EPYC).", "search for adsorbed complexes with the learned potential PET-MAD and D3(BJ) (86 atoms): 488 s on 16 vCPUs (AMD EPYC).", "single points of a molecule or a capped cluster in HSE06-D3(BJ), ωB97M-V, r²SCAN+rVV10, in a triple-zeta basis, in the DFT code, 8 runs (2 to 17 atoms): 3 to 18 s each on 8 vCPUs (AMD EPYC, Intel Xeon).", "CCSD(T) of a molecule or a capped cluster in a triple-zeta basis, with MP2 in a quadruple-zeta one, in the DFT code, 3 runs (2 to 15 atoms): 3 to 37 s each on 8 vCPUs (AMD EPYC).", "CCSD(T) of a molecule or a capped cluster in a triple-zeta basis, with MP2 in a quadruple-zeta one, in the DFT code, 5 runs (14 to 17 atoms): 36 to 54 s each on 16 vCPUs (AMD EPYC)."]}